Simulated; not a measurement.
{"material": "amorphous Hf₀.₆Nb₀.₄O₂.₂ on 4H-SiC", "family": "amorphous insulators on GaN and silicon carbide", "design": {"channel": "4H-SiC", "host": "Hf", "guest": "Nb", "share": 0.4, "nitrogen": 0}, "what": "one cell of amorphous Hf₀.₆Nb₀.₄O₂.₂", "formula": "Hf18Nb12O66", "method": "Quenched from the melt with the learned potential PET-MAD, which also gave the vibrations, and relaxed with its cell in r²SCAN (our DFT code). The gap with vibrations is from one snapshot, so its difference from the gap at rest is noisy. A gap is at Γ. It passes over one filled level for every 20 anions, and up to as many empty ones that are spread over fewer than ten atoms. The optical permittivity is from r²SCAN in VASP.", "check_against_measurements": {"summary": "Barriers for holes were compared with 18 photoemission values from three groups, mostly of simple oxides on GaN. A change of insulator within one group's values was 0.63 eV off, against 1.03 eV for predicting no change, but among the metal oxides alone it was hardly better than predicting no change. Barriers for electrons failed the same check (1.6 eV off, no better than no change), and oxynitrides, the interface's own dipole and the other properties are unchecked.", "properties": {"barrier for holes": {"bar": "missed, with an error in a change of 0.63 eV, where 0.5 was allowed and predicting no change gives 1.03", "least_change_taken_as_resolved": "0.65 eV"}}, "failed": {"barrier for electrons": "an error in a change of 1.63 eV, against a bar of 0.50 and 1.60 for predicting no change"}}, "known_limit": "Against 12 measured cases on GaN and SiC, ten of this method's conduction edges were within about 0.8 eV, as often high as low. MgO's was about 3 eV too low, and that of an oxide of Al and Ti 1.5 eV too high. So a change in the barrier for electrons between insulators was no better than predicting none.", "caveats": ["By our own rule, a cell is partly crystallised if its cations' strongest Bragg peak is over half a perfect crystal's. Glassy ones have 0.15 to 0.4 of it, and some lie between.", "The hybrid's gaps of these glasses can miss those of real films by about 2 eV either way. Silica's is 9.9 eV against a measured 8.9 (Afanas'ev and Stesmans, 2000), and MgO's barriers on GaN are 2.3 eV for holes and 0.1 for electrons, against a measured 1.2 and 2.8 (Supardan and colleagues, 2019)."], "quench_ps": 14.1, "partly_crystallised": false, "density_g_cm3": 6.534, "optical_permittivity_zz": 4.083, "gap_ev": {"r2scan": 4.082, "hse06": 5.046, "dielectric_dependent_pbe0": 5.771, "dielectric_dependent_pbe0_with_vibrations": 5.586}, "cations": {"Hf": {"anions_around": 6.278, "median_bond_angstrom": 2.106}, "Nb": {"anions_around": 5.583, "median_bond_angstrom": 1.962}}, "largest_force_left_ev_angstrom": 0.026, "structure_from_learned_potential": {"lattice_angstrom": [[11.147, 0.0, 0.0], [0.0, 11.147, 0.0], [0.0, 0.0, 11.147]], "sites_fractional": [["Hf", 0.3471, 0.9261, 0.87], ["O", 0.9947, 0.1788, 0.294], ["Hf", 0.0344, 0.307, 0.156], ["O", 0.9333, 0.4126, 0.5581], ["O", 0.1847, 0.9513, 0.7792], ["O", 0.8115, 0.0208, 0.4033], ["Hf", 0.5006, 0.1397, 0.669], ["Hf", 0.8792, 0.5835, 0.541], ["Hf", 0.0885, 0.3839, 0.8874], ["Hf", 0.4693, 0.2634, 0.4141], ["Nb", 0.2619, 0.4254, 0.5896], ["Nb", 0.4544, 0.9663, 0.33], ["Nb", 0.0165, 0.2777, 0.6189], ["O", 0.5807, 0.2665, 0.5561], ["O", 0.1465, 0.3946, 0.2803], ["O", 0.7321, 0.7035, 0.5082], ["O", 0.5049, 0.6892, 0.0818], ["O", 0.6636, 0.4907, 0.1341], ["Hf", 0.7191, 0.1495, 0.4929], ["O", 0.6774, 0.0794, 0.6633], ["O", 0.8664, 0.3679, 0.1788], ["O", 0.9645, 0.2505, 0.7916], ["O", 0.1499, 0.0512, 0.4435], ["O", 0.7415, 0.7131, 0.2529], ["O", 0.1213, 0.1382, 0.6704], ["O", 0.759, 0.0592, 0.9058], ["Hf", 0.3381, 0.0987, 0.1177], ["O", 0.8867, 0.7345, 0.0478], ["O", 0.4692, 0.0135, 0.9731], ["Nb", 0.3664, 0.3354, 0.8796], ["O", 0.5465, 0.327, 0.2606], ["O", 0.1457, 0.3065, 0.5021], ["O", 0.636, 0.2429, 0.0414], ["O", 0.9737, 0.6623, 0.6711], ["O", 0.0324, 0.6282, 0.2071], ["Hf", 0.0895, 0.088, 0.8816], ["O", 0.9663, 0.717, 0.4372], ["O", 0.7869, 0.067, 0.1576], ["O", 0.7659, 0.5482, 0.6826], ["O", 0.3558, 0.1588, 0.3165], ["Nb", 0.802, 0.1607, 0.7704], ["O", 0.9958, 0.0028, 0.0141], ["O", 0.3633, 0.7527, 0.8809], ["O", 0.2548, 0.4773, 0.902], ["Hf", 0.041, 0.6431, 0.0172], ["O", 0.96, 0.5293, 0.8887], ["O", 0.3585, 0.1653, 0.5579], ["Hf", 0.372, 0.6146, 0.9909], ["O", 0.2392, 0.0309, 0.9805], ["O", 0.7211, 0.2876, 0.7953], ["Nb", 0.7487, 0.4238, 0.2839], ["O", 0.7051, 0.6188, 0.9194], ["O", 0.2169, 0.6596, 0.0788], ["O", 0.4633, 0.6902, 0.5026], ["O", 0.3712, 0.3947, 0.7076], ["O", 0.3563, 0.3965, 0.4505], ["O", 0.9566, 0.9842, 0.7893], ["Hf", 0.6294, 0.0526, 0.0481], ["O", 0.958, 0.879, 0.2491], ["O", 0.847, 0.7911, 0.8035], ["O", 0.3554, 0.9132, 0.4647], ["O", 0.5485, 0.8304, 0.3198], ["Nb", 0.9004, 0.0372, 0.2675], ["O", 0.0319, 0.2434, 0.9928], ["Nb", 0.5448, 0.3649, 0.0949], ["Nb", 0.2133, 0.541, 0.2188], ["O", 0.2448, 0.6523, 0.3407], ["O", 0.1831, 0.183, 0.1721], ["Hf", 0.8657, 0.9068, 0.9485], ["O", 0.168, 0.834, 0.5906], ["O", 0.3319, 0.9455, 0.2176], ["Hf", 0.1823, 0.1953, 0.3573], ["O", 0.0786, 0.7591, 0.8878], ["Hf", 0.289, 0.7367, 0.4906], ["Hf", 0.0411, 0.8248, 0.7315], ["O", 0.5573, 0.081, 0.4282], ["O", 0.4039, 0.9881, 0.7089], ["Hf", 0.2387, 0.0178, 0.5976], ["O", 0.8723, 0.1791, 0.5957], ["O", 0.3586, 0.496, 0.1609], ["O", 0.6955, 0.8757, 0.0336], ["O", 0.4742, 0.2192, 0.8203], ["O", 0.4809, 0.4588, 0.9527], ["O", 0.1199, 0.4, 0.7052], ["Nb", 0.6041, 0.6858, 0.4105], ["O", 0.3953, 0.2677, 0.0484], ["O", 0.6155, 0.5279, 0.3684], ["O", 0.2208, 0.2478, 0.8684], ["Nb", 0.9136, 0.7161, 0.2849], ["Nb", 0.8304, 0.6207, 0.8117], ["Hf", 0.6764, 0.6983, 0.0788], ["O", 0.75, 0.2885, 0.3815], ["O", 0.0912, 0.4602, 0.0639], ["O", 0.2421, 0.5877, 0.5846], ["O", 0.8544, 0.5344, 0.3555], ["O", 0.5237, 0.0649, 0.1915]]}, "structure_after_r2scan": {"lattice_angstrom": [[11.061, -0.098, 0.01], [-0.098, 10.606, -0.024], [0.01, -0.024, 11.665]], "sites_fractional": [["Hf", 0.3553, 0.9397, 0.8593], ["O", 0.9937, 0.1805, 0.2928], ["Hf", 0.0348, 0.3025, 0.1461], ["O", 0.9361, 0.4122, 0.5503], ["O", 0.189, 0.967, 0.7797], ["O", 0.8033, 0.0162, 0.415], ["Hf", 0.4873, 0.1838, 0.675], ["Hf", 0.882, 0.5871, 0.5436], ["Hf", 0.086, 0.3809, 0.8788], ["Hf", 0.4788, 0.2738, 0.4044], ["Nb", 0.2762, 0.4008, 0.585], ["Nb", 0.4498, 0.9662, 0.3303], ["Nb", 0.016, 0.275, 0.6203], ["O", 0.5822, 0.2831, 0.5493], ["O", 0.1469, 0.3978, 0.2668], ["O", 0.7393, 0.711, 0.4974], ["O", 0.5093, 0.6958, 0.0701], ["O", 0.6652, 0.4966, 0.1369], ["Hf", 0.7124, 0.1477, 0.5067], ["O", 0.6576, 0.0966, 0.674], ["O", 0.8655, 0.3627, 0.1784], ["O", 0.956, 0.2667, 0.7843], ["O", 0.161, 0.0464, 0.4333], ["O", 0.748, 0.7105, 0.2493], ["O", 0.0993, 0.1223, 0.6338], ["O", 0.7568, 0.0686, 0.9108], ["Hf", 0.3364, 0.0855, 0.1202], ["O", 0.8832, 0.729, 0.0382], ["O", 0.468, 0.0104, 0.9814], ["Nb", 0.3672, 0.3288, 0.8879], ["O", 0.5557, 0.3242, 0.2533], ["O", 0.1459, 0.3134, 0.4957], ["O", 0.6316, 0.2509, 0.0407], ["O", 0.9758, 0.6648, 0.6718], ["O", 0.035, 0.6318, 0.2003], ["Hf", 0.0922, 0.0734, 0.9136], ["O", 0.9809, 0.7112, 0.4369], ["O", 0.7756, 0.0725, 0.1714], ["O", 0.7622, 0.551, 0.6774], ["O", 0.3557, 0.1684, 0.3136], ["Nb", 0.7899, 0.1737, 0.7766], ["O", 0.9905, 0.9885, 0.0312], ["O", 0.3698, 0.7589, 0.8687], ["O", 0.257, 0.4793, 0.8941], ["Hf", 0.0419, 0.6453, 0.0148], ["O", 0.9624, 0.529, 0.8836], ["O", 0.351, 0.1872, 0.5533], ["Hf", 0.3725, 0.6241, 0.9838], ["O", 0.2415, 0.0041, 0.9893], ["O", 0.7138, 0.3091, 0.8028], ["Nb", 0.7485, 0.4143, 0.2833], ["O", 0.7068, 0.6101, 0.9183], ["O", 0.2211, 0.6682, 0.0761], ["O", 0.4694, 0.6868, 0.5025], ["O", 0.3836, 0.36, 0.7107], ["O", 0.3658, 0.4095, 0.4466], ["O", 0.9618, 0.9905, 0.8091], ["Hf", 0.6284, 0.0544, 0.0533], ["O", 0.9524, 0.8809, 0.2571], ["O", 0.8442, 0.7924, 0.8024], ["O", 0.3586, 0.9102, 0.4668], ["O", 0.5457, 0.8257, 0.3184], ["Nb", 0.8856, 0.0393, 0.2802], ["O", 0.021, 0.2382, 0.986], ["Nb", 0.538, 0.373, 0.0965], ["Nb", 0.2199, 0.5504, 0.2135], ["O", 0.2511, 0.6519, 0.3418], ["O", 0.1785, 0.1738, 0.1673], ["Hf", 0.8594, 0.9046, 0.9483], ["O", 0.1773, 0.8292, 0.5994], ["O", 0.3215, 0.9382, 0.2289], ["Hf", 0.1794, 0.1983, 0.351], ["O", 0.0827, 0.7609, 0.8861], ["Hf", 0.2915, 0.7259, 0.4948], ["Hf", 0.0468, 0.8302, 0.7375], ["O", 0.5527, 0.0869, 0.4238], ["O", 0.4033, 0.0118, 0.7021], ["Hf", 0.2427, 0.0183, 0.5882], ["O", 0.8594, 0.1792, 0.6087], ["O", 0.3651, 0.498, 0.1569], ["O", 0.6963, 0.8766, 0.0347], ["O", 0.4792, 0.2085, 0.8436], ["O", 0.4809, 0.4618, 0.9535], ["O", 0.1333, 0.3848, 0.7037], ["Nb", 0.6064, 0.6841, 0.4098], ["O", 0.3876, 0.2662, 0.0506], ["O", 0.6145, 0.5176, 0.3692], ["O", 0.2176, 0.2339, 0.8743], ["Nb", 0.9182, 0.7071, 0.2929], ["Nb", 0.826, 0.6146, 0.8086], ["Hf", 0.6838, 0.6884, 0.0788], ["O", 0.7498, 0.2775, 0.3814], ["O", 0.0917, 0.4581, 0.0537], ["O", 0.2576, 0.572, 0.5914], ["O", 0.8544, 0.5285, 0.3584], ["O", 0.518, 0.0602, 0.1908]]}, "run_times": ["r²SCAN and HSE06 on the channel's crystal in our DFT code (8 atoms): 8 s on 16 vCPUs (Intel Xeon).", "melt, quench and vibrations of the glass with PET-MAD, 6 runs (96 atoms): 1,964 to 2,461 s each on 4 vCPUs (AMD EPYC).", "r²SCAN relaxation of the glass in our DFT code, 6 runs (96 atoms): 124 to 821 s each on 16 vCPUs (AMD EPYC).", "levels of the glass in our DFT code, once with HSE06 and twice with dielectric-dependent PBE0, 6 runs (96 atoms): 454 to 756 s each on 16 vCPUs (AMD EPYC, Intel Xeon).", "melt and quench of the insulator on the channel with PET-MAD, 10 runs (276 atoms): 1,197 to 3,746 s each on 16 vCPUs (AMD EPYC, Intel Xeon).", "r²SCAN relaxation of the stack in our DFT code, 10 runs (372 atoms): 274 to 1,148 s each on 16 vCPUs (AMD EPYC, Intel Xeon)."]}